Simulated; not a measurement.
{"formula": "K3As", "space_group": "P6_3/mmc", "property": "quasiparticle band gap", "method": {"name": "G₀W₀ from r²SCAN, without phonons or spin–orbit coupling, but for the values that name the coupling", "program": "dft", "known_error": "In our tests on 44 semiconductors without heavy atoms, none an oxide, G₀W₀ from r²SCAN missed the measured band gap by 0.15 eV on average, and was more often too wide."}, "notes": ["For the gap with spin–orbit coupling, each band edge is moved as the coupling moves it in r²SCAN.", "The DFT code gives the quasiparticle levels, and our own scripts extrapolate them in plane waves and k-points and interpolate them onto a denser mesh of k-points."], "caution": "Some of these results are doubtful; see the notes after them.", "structure": {"cell": {"a": 5.748, "c": 10.164}, "sites": [["K", "2b", 0, 0, 0.25], ["K", "4f", "1/3", "2/3", 0.5816], ["As", "2c", "1/3", "2/3", 0.25]], "relaxed_in": "r²SCAN+rVV10", "starting_structure": "a measured one from the Crystallography Open Database"}, "values": {"band_gap_eV": 0.99, "gap_type": "indirect, but nearly direct", "valence_top_at": "H", "conduction_bottom_at": "Γ", "least_direct_gap_eV": 1.03, "least_direct_gap_at": "Γ", "numerical_error_eV": 0.06, "quasiparticle_weight_at_valence_top": 0.67, "quasiparticle_weight_at_conduction_bottom": 0.74, "gap_between_the_same_states_in_r²SCAN_eV": 0.57, "gap_between_the_same_states_with_bare_exchange_eV": 4.8, "band_gap_with_spin_orbit_eV": 0.98, "gap_type_with_spin_orbit": "direct, or nearly so", "valence_top_with_spin_orbit_at": "Γ", "least_direct_gap_with_spin_orbit_eV": 0.98}, "ground_state": {"method": "r²SCAN+rVV10", "program": "dft", "energy_above_hull_meV_per_atom": 0, "band_gap_eV": 0.5, "magnetic_order": "none"}, "notes_on_the_results": {"notes": ["G₀W₀ starts from r²SCAN without rVV10, whose gap on this structure is 0.55 eV.", "Other k-points, in another valley or along a flat band, lie so near an edge in energy that whether the gap is direct is too close to tell. Taken at face value, the valence band is 0.01 eV lower at M than at H.", "In r²SCAN+rVV10 the valence-band top is at M, where G₀W₀'s band is too near its own top to tell which is higher.", "On 75 k-points, with the screening and the empty bands cut off at 100 eV, G₀W₀'s gap is an unconverged 0.86 eV. Extrapolating the mesh, from 48 and 75 points, changes that by +0.04 eV. Extrapolating the basis, by runs with harder PAW files and cutoffs of up to 260 eV on a coarser mesh, and by a remainder that is fitted to higher cutoffs in small cells, changes it by +0.09 eV. An edge lies between the mesh's points, where the correction is interpolated. The numerical error is about ±0.06 eV, mostly from the basis.", "Spin–orbit coupling changes r²SCAN's gap by under 0.02 eV."]}, "run_times": {"this_property": ["G₀W₀@r²SCAN quasiparticle energies with their ground state, 3 runs (8 atoms): from 17 s (48 k-points, 703 bands, 100 eV screening cutoff) to 34 s (4 k-points, 2,811 bands, 260 eV screening cutoff) on 16 vCPUs (AMD EPYC), summing to 71 s.", "G₀W₀@r²SCAN quasiparticle energies with their ground state, 3 runs (8 atoms, 4 k-points): from 12 s (703 bands, 100 eV screening cutoff) to 31 s (1,442 bands, 165 eV screening cutoff) on 4 vCPUs (AMD EPYC), summing to 58 s.", "r²SCAN+rVV10 single point with band energies, 2 runs (8 atoms, 108 k-points): 9 s (bands at 10 k-points) and 10 s (bands at 1 k-point) on 4 vCPUs (AMD EPYC).", "r²SCAN single point, 2 runs (8 atoms): 6 s (48 k-points) and 10 s (196 k-points) on 4 vCPUs (AMD EPYC).", "r²SCAN single point with band energies, 2 runs (8 atoms, 108 k-points): 6 s (bands at 12 k-points) and 15 s (bands at 65 k-points) on 4 vCPUs (AMD EPYC).", "r²SCAN+SOC single point with band energies (8 atoms, 75 k-points, with a search for the band edges over many further k-points): 9 s on 16 vCPUs (AMD EPYC).", "r²SCAN single point with band energies (8 atoms, 108 k-points, bands at 1 k-point): 14 s on 4 vCPUs (Intel Xeon).", "Together these used 30 vCPU-minutes."]}}